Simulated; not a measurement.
{"formula": "Au2SnF8", "space_group": "P-1", "property": "band gap under pressure", "method": {"name": "r²SCAN+rVV10, from cells of slightly less and more volume with the shape and atoms relaxed, at 0 K", "program": "dft", "known_error": "In our tests of r²SCAN on nine mostly stiff crystals without moments, the gap's dE/d ln V was on average 1.0 eV from the measured one and its dE/dP 7 meV per GPa, though a soft crystal's error per GPa can be many times that."}, "notes": ["Its molecules, chains or layers are only weakly bound to one another, so the modulus, and any slope per GPa, is rough.", "The slopes leave out spin–orbit coupling, which can change them.", "The remaining notes are on the crystal's structure and ground state.", "In our tests on compounds of Rh, Ir, Pd, Pt or Au with oxygen or a halogen, the gap in r²SCAN+rVV10 was typically 30 to 50% narrower than HSE06's, which may itself be too wide.", "With spin–orbit coupling a gap in r²SCAN+rVV10 is usually too narrow, so it needn't be nearer the real one than the gap without."], "caution": "Some of these results are doubtful; see the notes after them.", "values": {"gap_slope_with_pressure_meV_per_GPa": 8.5, "gap_slope_with_log_volume_eV": -0.28, "least_direct_gap_slope_with_log_volume_eV": -0.12, "hydrostatic_bulk_modulus_GPa": 33.2}, "structure": {"cell": {"a": 5.031, "b": 5.659, "c": 6.012, "alpha": 93.97, "beta": 107.46, "gamma": 104.01}, "sites": [["Au", "2i", 0.244, 0.6529, 0.582], ["Sn", "1a", 0, 0, 0], ["F", "2i", 0.1958, 0.7604, 0.8882], ["F", "2i", 0.2004, 0.2379, 0.8541], ["F", "2i", 0.3128, 0.5629, 0.2979], ["F", "2i", 0.3355, 0.0833, 0.3023]], "relaxed_in": "r²SCAN+rVV10", "starting_structure": "a calculated one from the Alexandria database"}, "ground_state": {"method": "r²SCAN+rVV10", "program": "dft", "energy_above_hull_meV_per_atom": 23, "band_gap_eV": 1.93, "band_gap_with_spin_orbit_eV": 1.81, "magnetic_order": "none"}, "notes_on_the_results": {"notes": ["With 2% less and more volume (steps of 0.02 in ln V), and the shape and atoms relaxed, the pressure changes by +0.73 and −0.60 GPa, which is a bulk modulus of 33.2 GPa. Each 1% of volume changes a by 0.20%, b by 0.51% and c by 0.31%, and the angles too.", "The r²SCAN+rVV10 gap changes by +5 meV when squeezed and by −6 meV when stretched, so dE/d ln V is −0.28 eV and dE/dP is 8.5 meV per GPa.", "The least direct gap changes by +2 meV when squeezed and by −3 meV when stretched, so its dE/d ln V is −0.12 eV and its dE/dP is 3.6 meV per GPa.", "A slope of under 1 eV in the volume is within the method's error, so even its sign is unsure."]}, "run_times": {"this_property": ["r²SCAN+rVV10 relaxation in a fixed cell, 11 runs (11 atoms, 280 k-points): from 10 s (1 step) to 39 s (7 steps) on 16 vCPUs, summing to 4.5 min.", "r²SCAN+rVV10 single point with band energies, 3 runs (11 atoms, 72 k-points, bands at 95 k-points): 7 to 8 s each on 16 vCPUs (AMD EPYC), summing to 22 s.", "Together these used 79 vCPU-minutes."]}}